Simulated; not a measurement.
{"formula": "LaGeBO5", "space_group": "P3_1", "property": "electric field gradients and quadrupole couplings", "method": {"name": "r²SCAN", "program": "dft", "known_error": "In our tests on 74 crystals, 83 quadrupole couplings of various elements lay typically 10% from the measured ones, and within 25% four times in five, though small ones can be far off."}, "notes": ["The gradients are for atoms at rest. Vzz is the tensor's principal value of largest size. A coupling is the size of eQVzz/h, for the isotope's tabulated quadrupole moment Q (Stone, IAEA, INDC(NDS)-0833, 2021). A site's number counts its element's sites in the structure's order.", "The remaining notes are on the crystal's structure and ground state.", "The gap in r²SCAN is typically 20 to 30% too narrow, by our tests."], "caution": "Some of these results are doubtful; see the notes after them.", "values": {"sites": {"La": {"Vzz_1e21_V_per_m2": -17.2, "asymmetry": 0.31, "isotope": "139La", "quadrupole_coupling_size_MHz": 85.6, "highest_NQR_line_MHz": 18.2}, "Ge": {"Vzz_1e21_V_per_m2": -10.3, "asymmetry": 0.9, "isotope": "73Ge", "quadrupole_coupling_size_MHz": 48.9, "highest_NQR_line_MHz": 7.59}, "B": {"Vzz_1e21_V_per_m2": 0.5, "asymmetry": 0.86, "Vzz_axis": "at 79° to its shortest bond (to O)", "isotope": "11B", "quadrupole_coupling_size_MHz": 0.493, "highest_NQR_line_MHz": 0.276}, "O1": {"Vzz_1e21_V_per_m2": 9.72, "asymmetry": 0.74, "isotope": "17O", "quadrupole_coupling_size_MHz": 6.02, "highest_NQR_line_MHz": 1.66}, "O2": {"Vzz_1e21_V_per_m2": 8.87, "asymmetry": 0.1, "isotope": "17O", "quadrupole_coupling_size_MHz": 5.49, "highest_NQR_line_MHz": 1.64}, "O3": {"Vzz_1e21_V_per_m2": 8.44, "asymmetry": 0.65, "isotope": "17O", "quadrupole_coupling_size_MHz": 5.22, "highest_NQR_line_MHz": 1.47}, "O4": {"Vzz_1e21_V_per_m2": 8.64, "asymmetry": 0.62, "isotope": "17O", "quadrupole_coupling_size_MHz": 5.35, "highest_NQR_line_MHz": 1.51}, "O5": {"Vzz_1e21_V_per_m2": 8.94, "asymmetry": 0.11, "isotope": "17O", "quadrupole_coupling_size_MHz": 5.53, "highest_NQR_line_MHz": 1.66}}}, "structure": {"cell": {"a": 7.016, "c": 6.867}, "sites": [["La", "3a", 0.0017, 0.4119, 0], ["Ge", "3a", 0.4207, 0.0059, 0.167], ["B", "3a", 0.0143, 0.8991, 0.9736], ["O", "3a", 0.0137, 0.057, 0.1101], ["O", "3a", 0.1395, 0.6126, 0.6729], ["O", "3a", 0.1549, 0.3479, 0.3452], ["O", "3a", 0.3268, 0.142, 0.3256], ["O", "3a", 0.5478, 0.3897, 0.6564]], "relaxed_in": "r²SCAN", "starting_structure": "a measured one from the Crystallography Open Database"}, "ground_state": {"method": "r²SCAN", "program": "dft", "energy_above_hull_meV_per_atom": 0, "magnetic_order": "none"}, "notes_on_the_results": {"notes": ["By Löwdin's projections, B's p orbital along the axis of Vzz holds 0.57 electrons, and the two across it 0.60 each on average. These counts move charge from anions to cations, so they compare only between sites with like neighbours, and to about 0.03 electron. So small an imbalance says little about the gradient.", "Where the asymmetry is near 1, Vzz's sign and axis say little."]}, "run_times": {"this_property": ["r²SCAN single point with electric field gradients (24 atoms, 150 k-points): 18 s on 16 vCPUs (AMD EPYC).", "r²SCAN single point (24 atoms, 150 k-points): 16 s on 16 vCPUs (Intel Xeon).", "Together these used 9.1 vCPU-minutes."]}}